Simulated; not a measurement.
{"conductor": "CoSi2 (fluorite)", "boundary": "Σ75 (7-51)[11-2] symmetric tilt boundary", "disorientation_deg": 23.1, "series": ["The resistance of grain boundaries in CoSi2 (fluorite): symmetric tilt about [11-2]", "The resistance of the Σ75 (7-51)[11-2] symmetric tilt boundary in cubic conductors"], "method": "Landauer transmission at zero bias between two semi-infinite perfect crystals, from plane-wave PAW DFT in our DFT code, in r²SCAN, PBEsol and LAK (the meta-GGA of Lebeda, Aschebrock and Kümmel), all on one structure. The junction's potential comes from a slab of 541 atoms, with about 15 Å or more of each crystal, k-points that span 57 Å or more, Fermi–Dirac occupations at 300 K and no search for lower electronic states. Each crystal's potential comes from a bulk run of its own. The plane waves fade out smoothly around 510 eV in r²SCAN, 390 eV in PBEsol and 570 eV in LAK. The conductance per area, G, is averaged over the electrons' energies at 300 K, with the atoms at rest, and is summed over 189 inequivalent k-points in r²SCAN, which the program refined. With G₁ and G₂ the perfect crystals' ballistic conductances, the specific resistance is 1/G − (1/G₁ + 1/G₂)/2, a formula that takes the arriving electrons' directions to be randomised. 1 fΩ m² is 10⁻¹⁵ Ω m². In r²SCAN, PBEsol and LAK we left out the program's second self-consistent run, at 300 K and on refined k-points.", "structure_found_by": "The clean boundary is flat, ordered and at 0 K. 4,400 trials on interatomic potentials, ranked by the learned potential PET-MAD, proposed its forms, at the crystal's own composition. r²SCAN relaxed the best in a periodic bicrystal, whose boundaries are about 13 Å apart, and this is the lowest that ended soundly, or the simplest that ties with it. It was then set between two perfect crystals at r²SCAN's lattice, which were held at the offset of that bicrystal's grains, and r²SCAN relaxed the 25 Å between them again, in a slab with about 7 Å or more of each.", "tests": "On 15 ordered grain boundaries in 11 conductors, 25 Å of each crystal in the slab changed the resistance by at most 0.5%. Relaxing a region about 10 Å thicker around each of those boundaries changed its resistance by at most 2%. As a second code, SIESTA with TBtrans repeated 200 of our smaller ordered boundaries in PBEsol, on the same structures and by the same formula. Of those, 95 had a guest, and 183 were drawn at random. It gave no result on 2 more. Our DFT code's whole resistance differed from SIESTA's by a median 1.3%, and by at most 20%.", "lab_check": "We found no usable measurement of the resistance of a boundary or fault in such a compound. On elemental metals' clean boundaries this method missed its lab check, as in earlier studies, since real polycrystals resisted up to several times as much.", "doubts": ["Some of these results are doubtful; see the notes after them."], "results": {"r²SCAN": {"specific_resistance_fOhm_m2": 1.67, "conductance_per_fOhm_m2": 0.3431, "perfect_crystal's_ballistic_conductance_per_fOhm_m2": 0.803, "percent_of_channels_reflected": 57.3, "program's_estimate_of_the_k_sum's_error_in_the_conductance_percent": 0.6}, "PBEsol": {"specific_resistance_fOhm_m2": 1.63, "conductance_per_fOhm_m2": 0.3493, "perfect_crystal's_ballistic_conductance_per_fOhm_m2": 0.81, "percent_of_channels_reflected": 56.9, "program's_estimate_of_the_k_sum's_error_in_the_conductance_percent": 0.7}, "LAK": {"specific_resistance_fOhm_m2": 1.71, "conductance_per_fOhm_m2": 0.3376, "perfect_crystal's_ballistic_conductance_per_fOhm_m2": 0.796, "percent_of_channels_reflected": 57.6, "program's_estimate_of_the_k_sum's_error_in_the_conductance_percent": 0.6}}, "range_across_methods_as_percent_of_their_mean": 4.7, "resistivity_that_one_such_boundary_across_a_line_every_10_nm_would_add_uOhm_cm": {"r²SCAN": 16.7, "PBEsol": 16.3, "LAK": 17.1}, "copper_calculated_likewise": {"boundary": "Σ5 (210)[001] symmetric tilt boundary", "specific_resistance_fOhm_m2": {"r²SCAN": 0.142, "PBEsol": 0.14, "LAK": 0.146}, "this_boundary's_over_that": {"r²SCAN": 12, "PBEsol": 12, "LAK": 12}}, "the_boundary": {"about": "In r²SCAN, for the clean boundary in the periodic bicrystal. A bond joins unlike atoms within 2.88 Å. An atom is disturbed if its neighbours lie, as a root mean square, over a tenth of the shortest bond from their places in either grain. The grains are distorted even in their middles, so the bicrystal's two boundaries interact. ", "lattice_constants_A": [5.316, 5.316, 5.316], "energy_J_m2": 1.218, "excess_volume_A3_per_A2": 0.13, "repeat's_area_A2": 122.3, "the_boundary's_plane_is": "a mirror", "disturbed_atoms_per_nm2": 51.5, "net_bonds_missing_per_nm2": 1.6, "shortest_distances_A": {"bicrystal": {"Co–Co": 2.59, "Co–Si": 2.19, "Si–Si": 2.38}, "bulk": {"Co–Co": 3.76, "Co–Si": 2.3, "Si–Si": 2.66}}}, "its_electrons": {"method": "r²SCAN", "percent_reflected_at_0.15_eV_below_the_Fermi_level_at_it_and_0.15_eV_above": [56, 57, 59], "least_and_most_Bader_charge_e": {"between_the_crystals": {"Si": [0.29, 0.66], "Co": [-1.21, -0.14]}, "in_the_lower_crystal": {"Si": 0.58, "Co": -1.16}}}, "structure": {"repeat_in_the_plane_A": [[13.0204, 0.0, 0.0], [3.2551, 9.3966, 0.0]], "lower_crystal": {"fills_the_heights_below_A": 0.601, "vectors_A": [[-6.5102, 0.0, 0.0], [-3.2551, -9.3966, 0.0], [2.1701, 3.0069, 0.6138]], "atoms_A": [["Co", 1.628, 4.698, 6.662], ["Si", 1.628, 6.954, 7.123], ["Si", 1.628, 11.464, 8.043]]}, "atoms_between_A": [["Si", 11.395, 3.569, 0.68], ["Si", 4.884, 3.57, 0.679], ["Si", 2.714, 5.074, 0.981], ["Si", 9.224, 5.074, 0.982], ["Co", 4.881, 5.828, 1.132], ["Co", 11.391, 5.828, 1.132], ["Si", 13.562, 6.581, 1.291], ["Si", 7.052, 6.58, 1.292], ["Si", 4.883, 8.081, 1.605], ["Si", 11.394, 8.081, 1.604], ["Co", 7.054, 8.831, 1.758], ["Co", 13.565, 8.832, 1.757], ["Si", 12.481, 0.181, 1.916], ["Si", 5.971, 0.181, 1.915], ["Si", 3.802, 1.688, 2.208], ["Si", 10.312, 1.688, 2.21], ["Co", 5.974, 2.441, 2.361], ["Co", 12.482, 2.44, 2.363], ["Si", 1.626, 3.196, 2.515], ["Si", 8.138, 3.195, 2.516], ["Si", 5.97, 4.701, 2.813], ["Si", 12.479, 4.701, 2.814], ["Co", 8.137, 5.454, 2.973], ["Co", 14.647, 5.454, 2.972], ["Si", 3.791, 6.208, 3.123], ["Si", 10.303, 6.206, 3.124], ["Si", 8.134, 7.71, 3.46], ["Si", 14.644, 7.71, 3.457], ["Co", 10.313, 8.45, 3.609], ["Co", 3.801, 8.451, 3.611], ["Si", 5.976, 9.199, 3.762], ["Si", 12.486, 9.2, 3.761], ["Si", 7.061, 1.311, 4.044], ["Si", 0.547, 1.312, 4.05], ["Co", 9.229, 2.066, 4.201], ["Co", 2.716, 2.067, 4.198], ["Si", 4.884, 2.821, 4.345], ["Si", 11.396, 2.82, 4.35], ["Si", 9.22, 4.324, 4.656], ["Si", 2.708, 4.324, 4.653], ["Co", 11.385, 5.082, 4.798], ["Co", 4.874, 5.084, 4.795], ["Si", 7.043, 5.838, 4.957], ["Si", 13.552, 5.838, 4.956], ["Si", 11.39, 7.334, 5.318], ["Si", 4.88, 7.334, 5.317], ["Co", 13.569, 8.077, 5.474], ["Co", 7.058, 8.075, 5.479], ["Si", 9.241, 8.811, 5.618], ["Si", 15.751, 8.815, 5.622], ["Si", 10.313, 0.937, 5.889], ["Si", 3.807, 0.937, 5.877], ["Co", 12.481, 1.685, 6.038], ["Co", 5.977, 1.683, 6.026], ["Si", 8.14, 2.448, 6.187], ["Si", 1.62, 2.45, 6.179], ["Si", 12.474, 3.945, 6.471], ["Si", 5.974, 3.943, 6.455], ["Co", 1.608, 4.716, 6.638], ["Co", 8.125, 4.72, 6.642], ["Si", 3.77, 5.473, 6.766], ["Si", 10.289, 5.47, 6.77], ["Si", 14.651, 6.963, 7.17], ["Si", 8.132, 6.964, 7.18], ["Co", 3.817, 7.693, 7.366], ["Co", 10.325, 7.693, 7.366], ["Si", 5.995, 8.427, 7.49], ["Si", 12.509, 8.435, 7.482], ["Si", 7.071, 0.572, 7.703], ["Si", 0.551, 0.567, 7.722], ["Co", 2.715, 1.319, 7.86], ["Co", 9.235, 1.323, 7.885], ["Si", 4.88, 2.08, 7.997], ["Si", 11.401, 2.077, 8.021], ["Si", 2.679, 3.574, 8.303], ["Si", 9.199, 3.584, 8.307], ["Co", 4.86, 4.354, 8.407], ["Co", 11.37, 4.362, 8.439], ["Si", 7.029, 5.088, 8.608], ["Si", 13.551, 5.086, 8.615], ["Si", 4.909, 6.59, 9.077], ["Si", 11.422, 6.6, 9.067], ["Co", 13.613, 7.308, 9.245], ["Co", 7.092, 7.307, 9.284], ["Si", 9.261, 8.047, 9.35], ["Si", 2.771, 8.034, 9.371], ["Si", 3.815, 0.193, 9.51], ["Si", 10.315, 0.186, 9.546], ["Co", 5.985, 0.945, 9.694], ["Co", 12.495, 0.92, 9.734], ["Si", 8.141, 1.716, 9.844], ["Si", 1.631, 1.705, 9.843], ["Si", 5.917, 3.232, 10.085], ["Si", 12.433, 3.218, 10.097], ["Si", 3.727, 4.727, 10.303], ["Co", 8.1, 4.013, 10.337], ["Co", 1.584, 3.994, 10.342], ["Si", 10.236, 4.769, 10.336], ["Si", 14.713, 6.275, 10.983], ["Si", 8.205, 6.291, 11.01], ["Si", 12.588, 7.635, 11.243], ["Co", 3.889, 6.778, 11.301], ["Si", 10.303, 9.181, 11.324], ["Co", 10.417, 6.846, 11.345], ["Si", 6.034, 7.629, 11.353], ["Si", 3.849, 9.112, 11.399], ["Co", 2.759, 0.528, 11.501], ["Co", 9.219, 0.498, 11.565], ["Si", 4.829, 1.405, 11.568], ["Si", 11.33, 1.404, 11.589], ["Si", 9.248, 2.863, 11.914], ["Si", 2.722, 2.831, 11.937], ["Co", 4.761, 3.818, 12.022], ["Co", 11.284, 3.805, 12.024], ["Si", 6.939, 4.527, 12.131], ["Si", 13.455, 4.546, 12.133], ["Si", 11.382, 5.778, 13.325], ["Si", 9.205, 7.388, 13.325], ["Si", 13.719, 8.986, 13.325], ["Co", 13.595, 6.625, 13.325], ["Co", 12.557, 0.419, 13.325], ["Si", 1.665, 1.094, 13.325], ["Si", 12.621, 2.613, 13.325], ["Si", 4.84, 5.876, 13.325], ["Si", 2.806, 7.441, 13.325], ["Si", 7.11, 8.947, 13.325], ["Co", 7.087, 6.554, 13.325], ["Co", 6.058, 0.373, 13.325], ["Si", 8.129, 1.276, 13.325], ["Si", 6.054, 2.604, 13.325], ["Co", 11.433, 8.215, 13.325], ["Si", 13.455, 4.546, 14.517], ["Si", 6.939, 4.527, 14.519], ["Co", 11.284, 3.805, 14.626], ["Co", 4.761, 3.818, 14.628], ["Si", 2.722, 2.831, 14.713], ["Si", 9.248, 2.863, 14.736], ["Si", 11.33, 1.404, 15.06], ["Si", 4.829, 1.405, 15.081], ["Co", 9.219, 0.498, 15.085], ["Co", 2.759, 0.528, 15.148], ["Si", 3.849, 9.112, 15.251], ["Si", 6.034, 7.629, 15.297], ["Co", 10.417, 6.846, 15.304], ["Si", 10.303, 9.181, 15.326], ["Co", 3.889, 6.778, 15.349], ["Si", 12.588, 7.635, 15.407], ["Si", 8.205, 6.291, 15.64], ["Si", 14.713, 6.275, 15.666], ["Si", 10.236, 4.769, 16.314], ["Co", 1.584, 3.994, 16.308], ["Co", 8.1, 4.013, 16.313], ["Si", 3.727, 4.727, 16.347], ["Si", 12.433, 3.218, 16.552], ["Si", 5.917, 3.232, 16.564], ["Si", 1.631, 1.705, 16.807], ["Si", 8.141, 1.716, 16.806], ["Co", 12.495, 0.92, 16.916], ["Co", 5.985, 0.945, 16.955], ["Si", 10.315, 0.186, 17.104], ["Si", 3.815, 0.193, 17.139], ["Si", 2.771, 8.034, 17.278], ["Si", 9.261, 8.047, 17.3], ["Co", 7.092, 7.307, 17.366], ["Co", 13.613, 7.308, 17.405], ["Si", 11.422, 6.6, 17.582], ["Si", 4.909, 6.59, 17.573], ["Si", 13.551, 5.086, 18.035], ["Si", 7.029, 5.088, 18.042], ["Co", 11.37, 4.362, 18.211], ["Co", 4.86, 4.354, 18.242], ["Si", 9.199, 3.584, 18.343], ["Si", 2.679, 3.574, 18.347], ["Si", 11.401, 2.077, 18.629], ["Si", 4.88, 2.08, 18.653], ["Co", 9.235, 1.323, 18.765], ["Co", 2.715, 1.319, 18.79], ["Si", 0.551, 0.567, 18.928], ["Si", 7.071, 0.572, 18.946], ["Si", 12.509, 8.435, 19.167], ["Si", 5.995, 8.427, 19.16], ["Co", 10.325, 7.693, 19.283], ["Co", 3.817, 7.693, 19.283], ["Si", 14.651, 6.963, 19.48], ["Si", 8.132, 6.964, 19.47], ["Si", 10.289, 5.47, 19.88], ["Si", 3.77, 5.473, 19.884], ["Co", 1.608, 4.716, 20.012], ["Co", 8.125, 4.72, 20.007], ["Si", 5.974, 3.943, 20.195], ["Si", 12.474, 3.945, 20.179], ["Si", 1.62, 2.45, 20.471], ["Si", 8.14, 2.448, 20.463], ["Co", 12.481, 1.685, 20.612], ["Co", 5.977, 1.683, 20.624], ["Si", 3.807, 0.937, 20.773], ["Si", 10.313, 0.937, 20.761], ["Si", 15.751, 8.815, 21.028], ["Si", 9.241, 8.811, 21.032], ["Co", 13.569, 8.077, 21.176], ["Co", 7.058, 8.075, 21.171], ["Si", 4.88, 7.334, 21.332], ["Si", 11.39, 7.334, 21.331], ["Si", 13.552, 5.838, 21.694], ["Si", 7.043, 5.838, 21.693], ["Co", 11.385, 5.082, 21.852], ["Co", 4.874, 5.084, 21.855], ["Si", 2.708, 4.324, 21.996], ["Si", 9.22, 4.324, 21.994], ["Si", 11.396, 2.82, 22.3], ["Si", 4.884, 2.821, 22.305], ["Co", 9.229, 2.066, 22.449], ["Co", 2.716, 2.067, 22.452], ["Si", 0.547, 1.312, 22.6], ["Si", 7.061, 1.311, 22.606], ["Si", 12.486, 9.2, 22.889], ["Si", 5.976, 9.199, 22.888], ["Co", 10.313, 8.45, 23.041], ["Co", 3.801, 8.451, 23.039], ["Si", 14.644, 7.71, 23.192], ["Si", 8.134, 7.71, 23.19], ["Si", 10.303, 6.206, 23.526], ["Si", 3.791, 6.208, 23.527], ["Co", 8.137, 5.454, 23.677], ["Co", 14.647, 5.454, 23.678], ["Si", 12.479, 4.701, 23.836], ["Si", 5.97, 4.701, 23.837], ["Si", 8.138, 3.195, 24.133], ["Si", 1.626, 3.196, 24.135], ["Co", 5.974, 2.441, 24.288], ["Co", 12.482, 2.44, 24.287], ["Si", 10.312, 1.688, 24.44], ["Si", 3.802, 1.688, 24.441], ["Si", 5.971, 0.181, 24.735], ["Si", 12.481, 0.181, 24.734], ["Co", 7.054, 8.831, 24.892], ["Co", 13.565, 8.832, 24.893], ["Si", 11.394, 8.081, 25.046], ["Si", 4.883, 8.081, 25.045], ["Si", 7.052, 6.58, 25.358], ["Si", 13.562, 6.581, 25.358], ["Co", 4.881, 5.828, 25.518], ["Co", 11.391, 5.828, 25.518], ["Si", 9.224, 5.074, 25.667], ["Si", 2.714, 5.074, 25.668], ["Si", 4.884, 3.57, 25.97], ["Si", 11.395, 3.569, 25.97]], "upper_crystal": {"fills_the_heights_above_A": 26.049, "vectors_A": [[6.5102, 0.0, 0.0], [3.2551, 9.3966, 0.0], [-2.1701, -3.0069, 0.6138]], "atoms_A": [["Co", 1.628, 4.698, 19.987], ["Si", 1.628, 2.443, 20.448], ["Si", 1.628, -2.067, 21.368]]}}, "notes_on_the_results": {"doubts": ["Few or none of the search's random starts led straight to this form, so a lower one may well exist."]}, "run_times": ["r²SCAN relaxation between two leads, in our DFT code (383 atoms): 723 s on 32 vCPUs (AMD EPYC).", "r²SCAN transmission in our DFT code (541 atoms): 1,070 s on one H100.", "PBEsol transmission in our DFT code (541 atoms): 780 s on one H100.", "LAK transmission in our DFT code (541 atoms): 4,253 s on one H100."]}